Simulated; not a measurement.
{"reaction": "Al(triaz)3 → Al(triaz)2 + triaz", "what": "Loss of triaz from tris(1,3-diisopropyltriazenido)aluminium as a radical, in the gas", "ligands": {"triaz": "1,3-diisopropyltriazenido"}, "about": "Each species is calculated as one uncharged molecule in vacuum, in its lowest form found, whatever its form in a real solid, liquid or vapour. Molecules are chosen to fill series, and some have never been made.", "series": ["Loss of triaz from M(triaz)3 as a radical, in the gas", "Loss of X from AlX3 as a radical, in the gas"], "method": {"program": "The DFT code, in Gaussian basis sets, with all electrons and scalar relativity (X2C).", "structures": "Shapes, conformers and spins were searched with the learned potential OrbMol-v2. The lowest few of each spin were then relaxed in PBE0-D3(BJ), which also gave the harmonic vibrations. That used x2c-TZVPPall on C and H, and the energies' basis on other atoms.", "energies": "Single points on those structures, each with a search for lower electronic states, in x2c-TZVPPall (quadruple zeta from K on) with added diffuse functions, and with no counterpoise correction. Open shells are unrestricted, and so is a singlet where that lowers it. Each species has the spin that is lowest in ωB97M-V, which is the main method. ωB97M(2) is a double hybrid.", "thermal_terms": "An ideal gas at 1 bar, of rigid rotors with PBE0-D3(BJ)'s unscaled harmonic vibrations. The entropy of modes under about 100 cm⁻¹ is damped by Grimme's formula. Only one conformer counts, so entropies and free energies of floppy molecules are rough. All the methods share these terms, and the spin–orbit shift.", "charges_and_bond_orders": "Intrinsic charges and spin populations come from the DFT code's own form of intrinsic atomic orbitals, and bond orders are Wiberg–Mayer indices in similar orbitals.", "spin_orbit_coupling": "Only degenerate radicals' first-order lowering is counted, from their PBE0 orbitals, or for a free atom from the DFT code's built-in PBE atom."}, "check_against_measurements": "This reaction counts as unchecked, as the check had too few cases like it. On 36 measured main-group bond enthalpies (nearly all to H, halogens or alkyls, and none of them to Ga or In), ωB97M-V is off by a mean of 10 kJ/mol (3.1%), and passes the marks that were set beforehand.", "check_of_the_search": "Of 139 random reactions that were searched again, with 2.5 times the effort and other random starts, 0 of 263 species and 2 of 32 saddles came out over 4 kJ/mol lower. The largest fall in a barrier was 41 kJ/mol (13%). The reaction enthalpies moved by a mean of 0.1 kJ/mol (0.04%). That leaves out 1 whose repeat hadn't ended.", "products_less_reactants": {"enthalpy_at_298_K_kJ_per_mol": {"ωB97M-V": 457.1, "PBE0-D3(BJ)": 428.0, "r²SCAN-D4": 414.5, "ωB97M(2)": 458.0}, "agreement": "The 4 values agree on its sign. They span 44 kJ/mol, or 10% of ωB97M-V's.", "its_parts_kJ_per_mol": {"ωB97M-V electronic energy": 472.2, "spin–orbit shift": 0.0, "PBE0-D3(BJ) zero-point energy": -18.4, "heating to 298 K": 3.3}, "PBE0-D3(BJ)_entropy_at_298_K_J_per_mol_K": 267, "ωB97M-V_Gibbs_energy_at_1_bar_kJ_per_mol": {"298 K": 378, "500 K": 323, "700 K": 270}, "D3(BJ)_dispersion's_part_of_PBE0's_value_kJ_per_mol": 62.5}, "the_broken_bond_in_PBE0-D3(BJ)": {"ligand": "triaz", "binds": "by 2 of its 2 possible donor atoms", "distances_Å": {"Al–N": [1.994, 1.996]}, "sum_of_those_bonds'_orders": 0.93, "ligand's_intrinsic_charge_e": -0.28, "ligand's_Bader_charge_e": -0.83, "electronic_energy_to_part_the_unrelaxed_fragments_kJ_per_mol": 499, "their_relaxation_afterwards_kJ_per_mol": {"the rest": -22, "the ligand": -34}}, "ceilings_on_the_rate": {"method": "A rough ceiling, as no path was searched: the equilibrium constant, times the rate at which the two products would rejoin if every collision of hard spheres 5 Å across did so, and at most kT/h. A barrier to rejoining, a change of spin or the need to line up makes the real rate lower, perhaps by powers of ten. It's the forward rate alone, in the high-pressure limit, so a small molecule at a reactor's pressure can be far slower, and a surface far faster. The rates aren't checked against measurements, and an error of 10 kJ/mol changes one 8-fold at 300 °C. The methods share their entropies, whose error can be tenfold too, and isn't in the spread.", "200 °C": {"log10_of_the_rate_per_s": {"ωB97M-V": -26.9, "PBE0-D3(BJ)": -23.7, "r²SCAN-D4": -22.2, "ωB97M(2)": -27.0}, "spread_across_methods_in_powers_of_ten": 4.8, "in_ωB97M-V": {"set_by": "the products' parting", "ΔH_kJ_per_mol": 456, "log10_of_the_prefactor_of_exp(−ΔH/RT)_per_s": 23.4}}, "300 °C": {"log10_of_the_rate_per_s": {"ωB97M-V": -18.1, "PBE0-D3(BJ)": -15.5, "r²SCAN-D4": -14.2, "ωB97M(2)": -18.2}, "spread_across_methods_in_powers_of_ten": 4.0, "in_ωB97M-V": {"set_by": "the products' parting", "ΔH_kJ_per_mol": 455, "log10_of_the_prefactor_of_exp(−ΔH/RT)_per_s": 23.3}}, "400 °C": {"log10_of_the_rate_per_s": {"ωB97M-V": -12.0, "PBE0-D3(BJ)": -9.7, "r²SCAN-D4": -8.7, "ωB97M(2)": -12.1}, "spread_across_methods_in_powers_of_ten": 3.4, "in_ωB97M-V": {"set_by": "the products' parting", "ΔH_kJ_per_mol": 454, "log10_of_the_prefactor_of_exp(−ΔH/RT)_per_s": 23.2}}}, "species": [{"species": "Al(triaz)3", "name": "tris(1,3-diisopropyltriazenido)aluminium", "formula": "C18H42AlN9", "spin": "singlet", "starts_relaxed": {"by the learned potential": 60, "by DFT, until clearly higher": 2}, "in_PBE0-D3(BJ)": {"bonds_to_the_centre": [{"ligand": "triaz", "count": 1, "binds": "by 2 of its 2 possible donor atoms", "distances_Å": {"Al–N": [1.983, 1.983]}, "sum_of_those_bonds'_orders": 0.93, "ligand's_intrinsic_charge_e": -0.29}, {"ligand": "triaz", "count": 2, "binds": "by 2 of its 2 possible donor atoms", "distances_Å": {"Al–N": [1.994, 1.996]}, "sum_of_those_bonds'_orders": 0.93, "ligand's_intrinsic_charge_e": -0.28}], "angles_degrees": {"N–Al–N": [63, 98, 99, 102, 103, 155, 159]}, "centre's_charge_e": {"intrinsic": 0.85, "Bader": 2.51}, "dipole_moment_D": 0.14, "highest_filled_level_eV": -6.02, "orbital_gap_eV": 5.47, "zero_point_energy_kJ_per_mol": 1620.0, "entropy_at_298_K_J_per_mol_K": 866, "strongest_harmonic_infrared_bands_[cm⁻¹,km/mol]": [[1406, 235], [1427, 215], [1440, 603], [3047, 195], [3134, 339]], "atoms_Å": "Al 0.000 0.000 0.000; C 4.121 1.155 -1.010; C 3.023 0.148 -1.310; C 3.573 -1.265 -1.448; N 1.944 0.192 -0.344; N 2.245 0.388 0.892; N 1.154 0.341 1.576; C 1.244 0.588 3.002; C 1.272 2.079 3.303; C 2.413 -0.139 3.646; H 4.862 1.148 -1.811; H 4.624 0.916 -0.073; H 3.713 2.164 -0.927; H 2.556 0.417 -2.262; H 4.324 -1.312 -2.240; H 4.037 -1.582 -0.512; H 2.773 -1.966 -1.687; H 0.314 0.181 3.410; H 0.407 2.577 2.866; H 2.174 2.530 2.884; H 1.267 2.257 4.381; H 2.396 0.006 4.728; H 3.361 0.239 3.263; H 2.368 -1.210 3.442; C -2.243 -0.037 -3.136; C -1.051 -0.971 -3.000; C 0.087 -0.571 -3.927; N -0.596 -0.992 -1.627; N -0.494 -2.149 -1.076; N -0.107 -1.986 0.141; C 0.165 -3.188 0.900; C 1.659 -3.477 0.930; C -0.393 -3.048 2.305; H -3.074 -0.377 -2.519; H -1.977 0.971 -2.813; H -2.579 0.011 -4.174; H -1.363 -1.991 -3.245; H -0.245 -0.566 -4.967; H 0.448 0.429 -3.682; H 0.922 -1.268 -3.834; H -0.344 -4.012 0.388; H 1.868 -4.372 1.521; H 2.200 -2.638 1.371; H 2.042 -3.634 -0.079; H -0.170 -3.938 2.896; H -1.474 -2.910 2.289; H 0.055 -2.188 2.807; C -3.654 -0.973 0.760; C -3.017 0.267 1.366; C -2.752 0.095 2.855; N -1.788 0.581 0.671; N -1.686 1.772 0.197; N -0.556 1.871 -0.410; C -0.211 3.180 -0.923; C 0.710 3.911 0.045; C 0.433 3.046 -2.291; H -3.902 -0.807 -0.289; H -2.967 -1.819 0.811; H -4.568 -1.238 1.294; H -3.686 1.122 1.224; H -3.678 -0.128 3.389; H -2.055 -0.727 3.027; H -2.321 1.004 3.276; H -1.144 3.745 -1.015; H 0.987 4.890 -0.350; H 0.220 4.054 1.008; H 1.622 3.334 0.210; H 1.337 2.436 -2.226; H 0.715 4.026 -2.679; H -0.246 2.578 -3.004"}}, {"species": "Al(triaz)2", "name": "bis(1,3-diisopropyltriazenido)aluminium", "formula": "C12H28AlN6", "spin": "doublet", "⟨S²⟩_in_ωB97M-V": 0.754, "starts_relaxed": {"by the learned potential": 48, "by DFT, until clearly higher": 2}, "in_PBE0-D3(BJ)": {"bonds_to_the_centre": [{"ligand": "triaz", "count": 1, "binds": "by 2 of its 2 possible donor atoms", "distances_Å": {"Al–N": [1.937, 1.938]}, "sum_of_those_bonds'_orders": 1.02, "ligand's_intrinsic_charge_e": -0.21}, {"ligand": "triaz", "count": 1, "binds": "by 2 of its 2 possible donor atoms", "distances_Å": {"Al–N": [1.799, 1.799]}, "sum_of_those_bonds'_orders": 1.51, "ligand's_intrinsic_charge_e": -0.82}], "angles_degrees": {"N–Al–N": [65, 74, 131, 132, 133, 134]}, "centre's_charge_e": {"intrinsic": 1.02, "Bader": 2.45}, "centre's_intrinsic_spin_population": 0.11, "dipole_moment_D": 4.54, "highest_filled_level_eV": -3.6, "orbital_gap_eV": 2.01, "zero_point_energy_kJ_per_mol": 1072.5, "entropy_at_298_K_J_per_mol_K": 694, "strongest_harmonic_infrared_bands_[cm⁻¹,km/mol]": [[691, 158], [1291, 274], [1405, 473], [3109, 160], [3130, 155]], "atoms_Å": "Al 0.000 0.000 0.000; C 3.476 -0.104 -1.573; C 2.200 -0.241 -2.388; C 1.895 1.025 -3.174; N 1.094 -0.541 -1.505; N 0.432 -1.632 -1.687; N -0.508 -1.686 -0.807; C -1.381 -2.840 -0.788; C -2.819 -2.388 -0.985; C -1.202 -3.593 0.521; H 3.375 0.701 -0.842; H 4.321 0.130 -2.222; H 3.696 -1.027 -1.035; H 2.292 -1.086 -3.077; H 1.743 1.867 -2.494; H 0.992 0.905 -3.774; H 2.723 1.272 -3.840; H -1.079 -3.479 -1.623; H -3.115 -1.703 -0.187; H -2.939 -1.871 -1.938; H -3.496 -3.243 -0.966; H -0.172 -3.933 0.637; H -1.859 -4.463 0.555; H -1.446 -2.947 1.367; C -2.455 2.188 -1.342; C -1.761 2.580 -0.050; C -0.953 3.861 -0.219; N -0.948 1.482 0.378; N -0.407 1.568 1.650; N 0.440 0.474 1.679; C 1.037 0.153 2.941; C 2.098 -0.906 2.713; C 0.004 -0.304 3.963; H -3.095 2.995 -1.702; H -3.069 1.296 -1.202; H -1.714 1.978 -2.120; H -2.528 2.762 0.717; H -0.222 3.741 -1.023; H -1.600 4.707 -0.463; H -0.415 4.086 0.702; H 1.524 1.057 3.333; H 1.644 -1.812 2.298; H 2.587 -1.179 3.650; H 2.860 -0.554 2.015; H -0.780 0.446 4.062; H 0.461 -0.466 4.943; H -0.458 -1.241 3.637"}}, {"species": "triaz", "name": "the neutral radical of the 1,3-diisopropyltriazenido ligand", "formula": "C6H14N3", "smiles": "CC(C)[N]N=NC(C)C", "spin": "doublet", "⟨S²⟩_in_ωB97M-V": 0.764}], "run_times": ["search over shapes, conformers and spins, with the learned potential OrbMol-v2, 3 runs (23 to 70 atoms): 96 to 1,491 s each on 4 vCPUs (AMD EPYC, Intel Xeon).", "PBE0-D3(BJ) relaxations and vibrations, in the DFT code (70 atoms): 101 s on one H200.", "single points in four functionals, with PBE0's charges and bond orders, in the DFT code (70 atoms): 41 s on one H200.", "PBE0-D3(BJ) relaxations and vibrations, in the DFT code (47 atoms): 5,531 s on 16 vCPUs (AMD EPYC).", "single points in four functionals, with PBE0's charges and bond orders, in the DFT code (47 atoms): 696 s on 16 vCPUs (AMD EPYC).", "PBE0-D3(BJ) relaxations and vibrations, in the DFT code (23 atoms): 204 s on 8 vCPUs (AMD EPYC).", "single points in four functionals, with PBE0's charges and bond orders, in the DFT code (23 atoms): 75 s on 8 vCPUs (AMD EPYC).", "PBE0-D3(BJ) single points of the two unrelaxed fragments, in the DFT code (47 atoms): 17 s on 32 vCPUs (AMD EPYC)."]}